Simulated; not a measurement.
{"formula": "Sr12MgZn6", "space_group": "Im-3", "property": "relaxed structure and formation energy", "method": {"name": "r²SCAN", "program": "dft", "known_error": "On alloys and other crystals with few anions or none in our tests, it missed measured formation enthalpies by 0.05 eV per atom and volumes by 1.5% on average. Its competing phases and elements may have used any of our builds. Put on one zero, their energies agreed within 0.13 meV per atom in nine of ten, but about one magnetic run in fifty ended in another state."}, "notes": ["A learned potential took the relaxation's first steps, and DFT finished it. No distortion of lower symmetry was looked for, except any that an order of spins or orbitals brings, so the crystal may be unstable against one.", "The hull is built from a list of measured and predicted phases of these elements, in the same method. Most of those were relaxed by a learned potential and then loosely by DFT, which in a few left the potential's cell as it was.", "The states at the Fermi level are averaged over about 0.1 eV.", "The formation energy is relative to fcc Sr (ferromagnetic in r²SCAN, unlike the real metal; the moments lower that metal by about 8 meV per Sr atom), hcp Mg and hcp Zn.", "Our list of phases has no other structure of this formula, so none was compared.", "r²SCAN can give a metal moments that are too large, or that the real one lacks, and can choose the wrong order."], "structure": {"cell": {"a": 11.371}, "sites": [["Sr", "24g", 0, 0.1864, 0.3009], ["Mg", "2a", 0, 0, 0], ["Zn", "12e", 0.1106, 0, 0.5]], "relaxed_in": "r²SCAN", "before_relaxation": {"source": "a calculated one from the Alexandria database", "space_group": "Im-3", "cell": {"a": 11.374}, "sites": [["Sr", "24g", 0, 0.1863, 0.2975], ["Mg", "2a", 0, 0, 0], ["Zn", "12e", 0.1146, 0, 0.5]]}}, "values": {"formation_energy_eV_per_atom": -0.115, "energy_above_hull_meV_per_atom": 21, "cohesive_energy_eV_per_atom": 1.8, "band_gap_eV": 0.0, "states_at_fermi_level_per_eV_per_atom": 0.63, "unenhanced_sommerfeld_coefficient_mJ_per_K2_per_mol_of_atoms": 1.49, "density_g_per_cm3": 3.32, "volume_Å3_per_atom": 38.69, "magnetic_order": "ferromagnetic", "kind_of_order_is_decided_in_this_method": true, "net_moment_μB_per_formula_unit": 1.04, "dimensions_of_bonding": 3, "is_polar": false, "nearest_neighbours_Å": {"Zn–Zn": 2.51, "Sr–Zn": 3.23, "Sr–Mg": 4.02}, "neighbours": {"Sr": "3 Zn (1 at 3.23 and 2 at 3.35 Å) and 1 Mg at 4.02 Å", "Mg": "12 Sr at 4.02 Å [icosahedron]", "Zn": "1 Zn at 2.51 Å and 6 Sr (2 at 3.23 and 4 at 3.35 Å)"}, "lowest_mixture_of_other_formulas": [{"formula": "SrZn", "space_group": "Pnma", "share_of_atoms": 0.632, "formation_energy_eV_per_atom": -0.201, "structure_is_from": "the Materials Project"}, {"formula": "Sr", "share_of_atoms": 0.289}, {"formula": "SrMg2", "space_group": "P6_3/mmc", "share_of_atoms": 0.079, "formation_energy_eV_per_atom": -0.111, "structure_is_from": "the Materials Project"}], "energy_above_that_mixture_meV_per_atom": 21}, "notes_on_the_results": {"notes": ["The relaxed crystal is itself among the listed phases, one from Alexandria."]}, "run_times": {"relaxation_and_ground_state": ["The learned potential PET-MAD, first guess at the structure, which DFT may not use (19 atoms): 14 s on 4 vCPUs (AMD EPYC).", "r²SCAN single point, 2 runs (19 atoms): 16 s (4×4×4 k-mesh, light settings) and 42 s (3×3×3 k-mesh, spin-polarised) on 4 vCPUs (AMD EPYC).", "r²SCAN single point, 4 runs (spin-polarised, light settings): from 18 s (19 atoms, 4×4×4 k-mesh) to 2.8 min (76 atoms, 16 k-points) on 16 vCPUs (AMD EPYC), summing to 4.4 min.", "r²SCAN relaxation, 4 runs (spin-polarised): from 35 s (19 atoms, 5×5×5 k-mesh, 3 steps) to 3.1 min (38 atoms, 32 k-points, 5 steps) on 16 vCPUs (AMD EPYC), summing to 7.0 min.", "r²SCAN single point with band energies (19 atoms, 5×5×5 k-mesh, bands at 23 k-points, spin-polarised): 45 s on 16 vCPUs (AMD EPYC).", "Together these used 3.3 vCPU-hours."]}}